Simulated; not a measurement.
{"formula": "In2CrZr2S6", "space_group": "C2/m", "property": "electronic permittivity and Born charges", "method": {"name": "HSE06 perturbation theory, with the ions held, on the structure from r²SCAN, in its magnetic order", "program": "dft", "known_error": "In our tests of HSE06 on 15 magnetic insulators, beside four in which it gave no value or didn't finish, the electronic permittivity was typically 6% from the measured one, and no crystal's mean error was much over 10%, except in two compounds of Eu, whose values were 20 and 51% too high."}, "notes": ["The indices and the reflectance, at normal incidence, hold well below the gap and above the vibrations, and the polarisability is by Clausius and Mossotti's relation. A single permittivity is a mean over directions, and the single index and the reflectance follow from the mean electronic permittivity. The principal indices are listed lowest first, and the birefringence is their spread.", "Tensors have x along a and y in the plane of a and b, and a Born tensor is that of the atom at its site's listed position, with a row for each direction of the field. An element's sites are numbered in the structure's order.", "The remaining notes are on the crystal's structure and ground state.", "r²SCAN can choose the wrong magnetic order, or give one to a crystal that really has none."], "caution": "Some of these results are doubtful; see the notes after them.", "structure": {"cell": {"a": 6.346, "b": 11.029, "c": 7.746, "beta": 105.43}, "sites": [["In", "4g", 0, 0.1656, 0], ["Cr", "2c", 0, 0, 0.5], ["Zr", "4h", 0, 0.33, 0.5], ["S", "4i", 0.26, 0, 0.3156], ["S", "8j", 0.2359, 0.1672, 0.6986]], "relaxed_in": "r²SCAN", "starting_structure": "a calculated one from the Alexandria database"}, "values": {"electronic_permittivity": 9.5, "refractive_index": 3.08, "principal_refractive_indices": [2.911, 3.128, 3.2], "birefringence": 0.289, "reflectance_below_the_gap": 0.26, "electronic_polarisability_Å3_per_formula_unit": 46.1, "electronic_permittivity_tensor": [[10.2, 0, -0.11], [0, 8.47, 0], [-0.11, 0, 9.81]], "born_charges_e": [{"site": "In", "mean": 2.55, "tensor": [[1.69, 0, -0.04], [0, 1.59, 0], [-0.03, 0, 4.36]]}, {"site": "Cr", "mean": 1.67, "tensor": [[2.24, 0, -0.39], [0, 1.81, 0], [0.32, 0, 0.94]]}, {"site": "Zr", "mean": 5.29, "tensor": [[7.3, 0, -0.14], [0, 5.34, 0], [0.05, 0, 3.24]]}, {"site": "S1", "mean": -2.8, "tensor": [[-2.57, 0, -0.85], [0, -3.31, 0], [-1.0, 0, -2.51]]}, {"site": "S2", "mean": -2.94, "tensor": [[-3.77, 0.34, 0.61], [0.53, -2.26, -0.27], [0.41, 0.33, -2.78]]}]}, "ground_state": {"method": "r²SCAN", "program": "dft", "energy_above_hull_meV_per_atom": 51, "magnetic_order": "antiferromagnetic"}, "notes_on_the_results": {"notes": ["Where the gap without exact exchange is narrow or closed, as it is here, HSE06's electronic permittivity can be far off.", "The structure's stability wasn't tested in HSE06. In r²SCAN+U+rVV10 a vibration at Γ is imaginary, at 24i cm⁻¹.", "The remaining notes are on the crystal's structure and ground state.", "Calculated moments can open a gap as narrow as this crystal's in one that is really a metal, as r²SCAN's do in TaSe₂, though a real gap may also be wider."]}, "run_times": {"this_property": ["HSE06 single point (22 atoms, 18 k-points, spin-polarised): 40 s on 16 vCPUs (AMD EPYC).", "HSE06 DFPT permittivity and Born charges with their ground state (22 atoms, 18 k-points, further k-points of its own for the field's response, spin-polarised): 56 min on 32 vCPUs (Intel Xeon).", "Together these used 30 vCPU-hours."]}}